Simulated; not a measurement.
{"formula": "Cd12Ge17B8O58", "space_group": "P-4", "property": "relaxed structure and ground state", "method": {"name": "r²SCAN0", "program": "dft", "in_general": "The crystal is relaxed with density functional theory in a plane-wave PAW code, using r²SCAN0, a hybrid of r²SCAN with a quarter of exact exchange, with spin. DFT starts from a learned potential's guess (PET-MAD or PET-OMat) where that lies near the starting structure, and from the starting structure too where the guess goes far. A few collinear magnetic orders are tried wherever a moment survives, and the relaxation keeps the starting symmetry unless such an order lowers it. All this is at 0 K, for perfectly ordered crystals, without zero-point energy, spin–orbit coupling, a Hubbard U or long-range dispersion forces. Here r²SCAN relaxes each crystal first and searches its magnetic orders. r²SCAN0 then relaxes it again on a coarser k-mesh, and its energy is corrected to the usual mesh by the change that r²SCAN shows between the two. In HSE06, where we tested it, that leaves an error of about 2 meV per atom in an insulator, and up to 20 in a metal. Where both functionals give a crystal no moments and a gap of over 0.15 eV, and r²SCAN shows that the coarser mesh displaces its structure, that is corrected in the same way."}, "structure": {"cell": {"a": 14.874, "c": 4.676}, "sites": [["Cd", "4h", 0.0111, 0.3241, 0.4859], ["Cd", "4h", 0.1066, 0.8536, 0.4885], ["Cd", "4h", 0.2457, 0.6386, 0.4975], ["Ge", "1a", 0, 0, 0], ["Ge", "4h", 0.1044, 0.5141, 0.9996], ["Ge", "4h", 0.1917, 0.2831, 0.0001], ["Ge", "4h", 0.2165, 0.4226, 0.498], ["Ge", "4h", 0.3551, 0.4629, 0.9923], ["B", "4h", 0.0273, 0.1848, 0.9596], ["B", "4h", 0.1186, 0.7079, 0.9723], ["O", "2g", 0, 0.5, 0.1727], ["O", "4h", 0.0218, 0.095, 0.7991], ["O", "4h", 0.0342, 0.1782, 0.2558], ["O", "4h", 0.0504, 0.7665, 0.847], ["O", "4h", 0.1021, 0.6181, 0.8305], ["O", "4h", 0.1069, 0.2277, 0.8157], ["O", "4h", 0.1135, 0.4333, 0.7315], ["O", "4h", 0.1214, 0.7066, 0.2722], ["O", "4h", 0.1434, 0.349, 0.2667], ["O", "4h", 0.1854, 0.5194, 0.2683], ["O", "4h", 0.2053, 0.7384, 0.8352], ["O", "4h", 0.2563, 0.329, 0.7269], ["O", "4h", 0.2813, 0.5026, 0.7276], ["O", "4h", 0.3121, 0.3948, 0.2614], ["O", "4h", 0.3991, 0.5585, 0.1599]], "relaxed_in": "r²SCAN0", "starting_structure": "a measured one from the Crystallography Open Database", "before_relaxation": {"space_group": "P-4", "cell": {"a": 14.928, "c": 4.697}, "sites": [["Cd", "4h", 0.0108, 0.3253, 0.4838], ["Cd", "4h", 0.1064, 0.8537, 0.4898], ["Cd", "4h", 0.2461, 0.6383, 0.4972], ["Ge", "1a", 0, 0, 0], ["Ge", "4h", 0.1045, 0.5136, 0.9999], ["Ge", "4h", 0.192, 0.2827, 0.0009], ["Ge", "4h", 0.2168, 0.4223, 0.4981], ["Ge", "4h", 0.3553, 0.4624, 0.9927], ["B", "4h", 0.0276, 0.1849, 0.9626], ["B", "4h", 0.118, 0.7074, 0.9736], ["O", "2g", 0, 0.5, 0.1767], ["O", "4h", 0.0213, 0.0948, 0.7983], ["O", "4h", 0.0342, 0.1784, 0.2575], ["O", "4h", 0.0495, 0.7655, 0.8474], ["O", "4h", 0.1024, 0.6172, 0.8295], ["O", "4h", 0.1074, 0.2267, 0.8151], ["O", "4h", 0.1132, 0.4326, 0.7297], ["O", "4h", 0.1213, 0.706, 0.2741], ["O", "4h", 0.1432, 0.3491, 0.2665], ["O", "4h", 0.1862, 0.5193, 0.2697], ["O", "4h", 0.2052, 0.7373, 0.8346], ["O", "4h", 0.257, 0.3288, 0.7271], ["O", "4h", 0.2814, 0.5031, 0.7265], ["O", "4h", 0.3128, 0.394, 0.2634], ["O", "4h", 0.3988, 0.5584, 0.1622]]}}, "values": {"volume_Å3_per_atom": 10.89, "density_g_per_cm3": 5.78, "formation_energy_eV_per_atom": -1.926, "band_gap_eV": 5.1, "least_direct_gap_eV": 5.32, "magnetic_order": "none"}, "measured": ["The calculation began from the structure of COD 4326212 (Xu et al., Inorganic Chemistry, 2011, doi:10.1021/ic2008254)."], "notes_on_the_results": {"notes": ["Relaxed Cd₁₂Ge₁₇B₈O₅₈: space group P-4, 95 atoms in the primitive cell, 10.89 Å³ per atom, 5.78 g/cm³", "Neighbours: Cd1 and Cd3 have 7 O at 2.25 to 2.66 Å [1 more O at 3.00 to 3.02 Å]. Cd2 has 8 O at 2.28 to 2.78 Å. Ge1, Ge2, Ge3 and Ge5 have 4 O at 1.73 to 1.76 Å [GeO₄ tetrahedron, angles 103 to 122°]. Ge4 has 6 O at 1.85 to 1.89 Å [GeO₆ octahedron, angles 85 to 95°]. B1 and B2 have 4 O at 1.39 to 1.53 Å. O1 and O15 have 2 Ge at 1.75 to 1.76 Å (125 to 128° apart). O2, O5 and O6 have 1 B at 1.50 to 1.53 Å, 1 Ge at 1.73 to 1.74 Å (B–O–Ge 117 to 126°) and 2 Cd at 2.30 to 2.66 Å. O3 and O8 have 1 B at 1.39 to 1.40 Å and 3 Cd at 2.26 to 2.45 Å. O4 has 2 B at 1.46 Å (134° apart) and 2 Cd at 2.28 and 2.35 Å. O7, O9, O10, O12 and O13 have 2 Ge at 1.74 to 1.89 Å (120 to 124° apart) and 1 Cd at 2.25 to 2.50 Å. O11 has 1 B at 1.51 Å, 1 Ge at 1.74 Å (B–O–Ge 124°) and 2 Cd at 2.25 and 2.78 Å. O14 has 2 Ge at 1.74 and 1.85 Å (126° apart) and 1 Cd at 2.59 Å. The shortest Cd–B distance is 2.98 Å, Ge–Ge 3.13 Å, Cd–Cd 3.17 Å and Cd–Ge 3.24 Å.", "Formation energy: −1.926 eV per atom, from hcp Cd (space group P6_3/mmc), Ge (space group Fd-3m), α-rhombohedral B (space group R-3m) and O₂ molecules.", "Magnetism: no moments.", "r²SCAN had relaxed the crystal to 11.10 Å³ per atom.", "Band gap (r²SCAN0): 5.10 eV, indirect, from Z to Γ. The least direct gap is 5.32 eV, at Γ. On this structure r²SCAN's gap is 2.87 eV, from A to Γ, and its least direct gap is 3.06 eV."]}, "run_times": {"this_calculation": ["The learned potential PET-MAD, first guess at the structure, which DFT may not use (95 atoms): 30 s on 4 vCPUs (Intel Xeon).", "r²SCAN single point, 3 runs (95 atoms): from 49 s (12 k-points, spin-polarised) to 98 s (40 k-points) on 16 vCPUs (AMD EPYC), summing to 3.5 min.", "r²SCAN single point (95 atoms, 4 k-points): 38 s on 4 vCPUs (AMD EPYC).", "r²SCAN relaxation (95 atoms, 12 k-points, 6 steps): 2.6 min on 16 vCPUs (Intel Xeon).", "r²SCAN0 relaxation (95 atoms, 4 k-points, 6 steps): 3.0 min on 32 vCPUs (AMD EPYC).", "r²SCAN single point with band energies, 3 runs (95 atoms, 12 k-points): from 1.9 min (bands at 38 k-points) to 2.7 min (bands at 54 k-points) on 16 vCPUs (Intel Xeon), summing to 6.5 min.", "r²SCAN0 single point with band energies (95 atoms, 4 k-points, bands at 1 k-point): 86 s on 32 vCPUs (AMD EPYC).", "Together these used 5.8 vCPU-hours."]}}